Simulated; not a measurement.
{"formula": "SrPd6Sb4", "space_group": "P-6m2", "property": "Mössbauer parameters", "of": {"nucleus": "121Sb"}, "method": {"name": "r²SCAN", "program": "dft", "known_error": "In our tests its isomer shifts missed 16 measured ones by 0.5 mm/s on average, and its quadrupole couplings missed 83 measured ones of various elements, three of them Sb's, by 10% in the median."}, "notes": ["The parameters are for atoms at rest. Velocities are for the γ ray of 37.13 keV. The coupling is eQVzz, for the ground level's tabulated quadrupole moment Q of −543 mb (Stone, IAEA, INDC(NDS)-0833, 2021). A site's number counts its element's sites in the structure's order.", "The isomer shift is against InSb, from the density at the nucleus by a straight line that is fitted to the measured shifts of 16 sites. In our tests that line put InSb itself at +0.47 mm/s, and not at zero. How well it ranks similar crystals hasn't been tested.", "Spin–orbit coupling is left out, which can move the gradients at and beside Sb. In our tests it moved some heavy elements' by next to nothing, and Bi's in Bi₂Se₃ by over half."], "caution": "Some of these results are doubtful; see the notes after them.", "values": {"sites": {"Sb1": {"isomer_shift_mm_per_s": 1.8, "quadrupole_coupling_mm_per_s": 1.96, "Vzz_1e21_V_per_m2": -4.48, "asymmetry": 0, "Vzz_axis": "along c"}, "Sb2": {"isomer_shift_mm_per_s": 0.53, "quadrupole_coupling_mm_per_s": -2.61, "Vzz_1e21_V_per_m2": 5.95, "asymmetry": 0.12, "Vzz_axis": "at right angles to c"}}, "mean_isomer_shift_mm_per_s": 0.85}, "structure": {"cell": {"a": 7.706, "c": 4.257}, "sites": [["Sr", "1a", 0, 0, 0], ["Pd", "3j", 0.5399, 0.4601, 0], ["Pd", "3k", 0.2049, 0.7951, 0.5], ["Sb", "1c", "1/3", "2/3", 0], ["Sb", "3k", 0.81, 0.19, 0.5]], "relaxed_in": "r²SCAN", "starting_structure": "a calculated one from the Alexandria database"}, "ground_state": {"method": "r²SCAN", "program": "dft", "energy_above_hull_meV_per_atom": 39, "magnetic_order": "none"}, "notes_on_the_results": {"notes": ["At Sb1, a coarser mesh of k-points changes the quadrupole coupling by 0.14 mm/s.", "At Sb2, a coarser mesh of k-points changes the quadrupole coupling by 0.36 mm/s.", "By Löwdin's projections, Sb1's valence shell holds 1.56 s and 3.48 p electrons, of which the p orbital along the axis of Vzz holds 1.19 electrons, and the two across it 1.14 each on average; Sb2's valence shell holds 1.56 s and 3.40 p electrons, of which the p orbital along the axis of Vzz holds 1.08 electrons, and the two across it 1.16 each on average. These counts move charge from anions to cations, so they compare only between sites with like neighbours, and to about 0.03 electron. In our tests an imbalance of under 0.2 electron followed the gradient poorly. In a few test crystals an s electron was worth about −19 mm/s of shift, and a p electron +1."]}, "run_times": {"this_property": ["r²SCAN single point with electric field gradients (11 atoms, 1,215 k-points): 20 s on 16 vCPUs (AMD EPYC).", "r²SCAN single point with electric field gradients (11 atoms, 588 k-points): 45 s on 4 vCPUs (AMD EPYC).", "r²SCAN single point (11 atoms, 588 k-points): 59 s on 4 vCPUs (AMD EPYC).", "Together these used 12 vCPU-minutes."]}}